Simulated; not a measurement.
{"material": "amorphous SiO₂/largely crystalline HfO₂ with an oxide layer of 50% Cs and 50% Gd", "family": "dipole layers between amorphous silica and largely crystalline hafnia", "design": {"dopant": "Gd", "codopant": "Cs", "share": 50}, "added_cations_1e14_per_cm2": {"Cs": 3.63, "Gd": 3.63}, "method": "Learned potentials made this structure. NEP89 quenched the two films, and PET-MAD relaxed them, and then, with every mass set to 25 u, melted the middle of the stack at 5000 K, held it at 3200 K for 4.5 ps, cooled it to 1400 K in 9 ps and then to 100 K, and relaxed it. r²SCAN in VASP at 420 eV (PAW, Γ point, dipole correction) then relaxed it for up to 12 steps, towards 0.12 eV/Å. Atoms tagged 0 stayed where the potentials put them, and those tagged 2 moved as one body. A threshold shift is the vacuum step of a blank, which is the same stack with a layer of HfO₂, less this stack's. The learned potential is poor for open 4f shells, so it melted Y in place of Gd, and only the DFT relaxation tells the two apart. There Gd is trivalent, with its 4f electrons held in the core, so their levels are left out of the gap. Our DFT code has no PAW file of Eu, Gd or Yb with 4f in the core, so VASP calculated these cells. The undoped ones are our DFT code's.", "check_against_measurements": "This method missed its check: for six elements, differences between mean shifts were 0.32 V off, where 0.25 was allowed and predicting no change gives 0.44. That supports a large change's direction, and not its size. The other quantities are unchecked. No measured shift was compared for Cs. Measured with Gd alone, in other stacks: about −0.35 V from a cap of unknown dose, though +0.11 V without the gate's silicon overlayer (Caraveo-Frescas et al., Applied Physics Letters, 2012).", "limits": "There is no silicon channel, gate metal or fixed charge, and the layer was put at the interface by hand. The potentials have no explicit long-range electrostatics. PET-MAD's energies favour large dipoles more than r²SCAN's do, so it probably exaggerates differences between layers. The slab's free faces can set its gap. The melt's height is fixed by an assumed volume for each oxide, which the added thickness mostly repeats.", "note": "This is one small glass. Its step scatters from glass to glass by 0.6 to 1.2 V, depending on the layer, so only the mean of many is a prediction. A state's shares are of its weight inside VASP's PAW spheres, and another division would give other shares.", "zero_of_the_shifts": "The blank only adds HfO₂ to HfO₂, which should shift nothing, yet its vacuum step lies 0.26 ± 0.05 V from that of the stack with no layer, for an unknown cause. So the zero of these shifts is unsure by about that much, and those from the blank were mostly more negative than the measured ones.", "threshold_shift_of_all_cells_V": {"mean": -1.103, "standard_error": 0.09, "cells": 126, "mean_from_the_stack_with_no_layer": -0.842}, "r2SCAN": {"vacuum_step_hafnia_less_silica_eV": -1.499, "slab_gap_eV": 4.166, "highest_filled_state_shares": {"O": 0.91, "Si": 0.0, "Hf": 0.05, "Gd": 0.04, "Cs": 0.0}, "lowest_empty_state_shares": {"O": 0.15, "Si": 0.0, "Hf": 0.85, "Gd": 0.0, "Cs": 0.0}, "threshold_shift_V": 0.732, "largest_force_left_eV_per_angstrom": 0.095, "dopants": {"Cs": {"effective_coordination_number": 6.61, "oxygen_bond_angstrom": 3.169, "share_of_its_oxygens_on_Si": 0.39, "share_of_its_oxygens_on_Hf": 0.65}, "Gd": {"effective_coordination_number": 5.46, "oxygen_bond_angstrom": 2.302, "share_of_its_oxygens_on_Si": 0.38, "share_of_its_oxygens_on_Hf": 0.62}}, "Si_O_Si_bridges": 46, "oxygens_on_one_Si": 5, "O_O_bonds": 0}, "structure_from_the_learned_potentials": {"cell_angstrom": [10.5, 10.5, 30.0], "elements": "O Si Si O O Si Si O O Si O O O O O O Si Si O O O O O Si O O O O O Si O O Si Si Si O O O O O Si O Si O O Si O Si O O O O O O Si Si Si O Si O Si O O O O O Si Si Si O O O O O Hf O O O O O Hf O Hf O Hf O O O O Hf O O O O O Hf O Hf Hf O Hf O O Hf Hf O O O O Hf O O Hf O O Hf Hf O Hf Hf O Hf Hf O O O Hf O O O O Hf O Hf O O Hf Hf O O O O O O O Gd Cs Cs O Gd O O Cs Gd O O O O Cs Gd", "tags": "1000100101101101111100110000111110100111001011001001100111001011001001112222122121212212112222211222212112121122122112121111112121122112221111111111111111111111", "positions_angstrom": [[1.08, 2.043, 10.839], [0.858, 0.258, 6.664], [0.683, 7.931, 6.317], [0.767, 7.976, 7.947], [6.164, 2.05, 10.217], [5.648, 7.048, 6.571], [1.409, 3.101, 6.73], [3.305, 6.701, 10.587], [6.904, 7.275, 5.519], [3.656, 9.83, 12.805], [10.139, 0.301, 12.122], [8.52, 2.298, 8.192], [6.117, 1.298, 13.997], [5.076, 9.777, 11.925], [2.857, 6.079, 8.036], [2.994, 8.348, 12.594], [10.183, 6.231, 12.744], [6.141, 2.859, 13.496], [6.544, 7.569, 11.272], [1.842, 8.765, 10.273], [10.346, 3.455, 6.471], [1.143, 9.414, 5.783], [0.756, 2.167, 13.559], [9.138, 10.376, 10.848], [4.306, 6.373, 5.915], [8.108, 4.556, 6.97], [7.948, 8.412, 7.603], [8.141, 2.042, 5.719], [8.36, 1.015, 10.141], [7.706, 2.496, 9.606], [9.816, 4.578, 12.555], [9.079, 7.029, 11.829], [4.948, 3.082, 10.56], [8.178, 8.204, 5.983], [6.384, 9.186, 11.16], [1.36, 10.481, 8.187], [1.685, 6.778, 5.789], [3.543, 2.306, 10.199], [6.322, 9.501, 9.587], [1.087, 6.703, 12.03], [8.206, 0.493, 6.272], [6.148, 6.028, 7.719], [8.438, 3.973, 11.899], [6.993, 0.261, 7.367], [10.21, 6.218, 14.332], [2.241, 7.631, 11.358], [1.627, 2.932, 8.317], [8.802, 3.104, 6.796], [9.958, 9.445, 9.812], [5.395, 8.51, 7.3], [6.852, 3.969, 9.222], [8.838, 3.342, 10.524], [4.554, 4.569, 9.875], [9.749, 0.4, 6.787], [2.838, 5.842, 6.442], [2.055, 2.896, 9.875], [7.759, 6.523, 10.99], [7.344, 5.173, 11.81], [6.639, 9.308, 8.036], [1.596, 1.596, 6.096], [1.048, 1.273, 12.28], [2.412, 4.269, 6.157], [5.111, 3.244, 12.235], [4.012, 10.004, 14.359], [9.667, 7.594, 5.793], [8.064, 9.692, 5.278], [3.216, 5.452, 9.564], [0.899, 9.18, 9.038], [7.376, 5.182, 8.288], [8.093, 6.203, 9.426], [7.718, 2.845, 12.836], [2.021, 4.507, 10.174], [4.624, 6.594, 22.911], [4.294, 8.344, 24.722], [3.145, 10.094, 24.296], [7.102, 4.844, 24.676], [0.652, 10.469, 18.956], [9.547, 8.347, 24.719], [7.145, 10.098, 22.716], [0.718, 1.411, 21.091], [0.481, 1.345, 23.189], [3.399, 2.915, 18.687], [5.738, 4.844, 23.197], [1.209, 8.31, 20.929], [3.148, 3.094, 24.293], [1.85, 4.85, 24.672], [8.657, 1.195, 17.89], [7.151, 6.588, 22.714], [6.245, 6.853, 18.909], [7.24, 10.064, 20.67], [4.621, 3.094, 22.903], [4.62, 10.097, 22.911], [9.872, 6.598, 22.906], [1.849, 1.345, 24.662], [9.546, 4.85, 24.722], [9.903, 1.512, 19.342], [1.266, 5.723, 18.546], [8.401, 6.595, 24.299], [5.736, 1.347, 23.201], [9.544, 1.34, 24.717], [8.399, 3.096, 24.304], [1.562, 3.784, 15.893], [1.896, 3.098, 22.71], [2.1, 3.074, 20.572], [4.904, 8.466, 18.838], [7.151, 3.095, 22.718], [6.379, 4.87, 20.989], [9.872, 3.099, 22.914], [3.578, 7.114, 19.553], [5.517, 10.272, 15.69], [9.865, 10.095, 22.901], [7.105, 8.344, 24.668], [9.919, 4.761, 18.727], [1.896, 10.092, 22.709], [1.9, 6.594, 22.709], [7.216, 2.962, 20.642], [7.4, 6.868, 20.575], [4.29, 1.349, 24.722], [1.919, 10.209, 20.454], [3.148, 6.594, 24.297], [3.233, 1.397, 20.684], [2.375, 4.282, 17.556], [1.944, 6.423, 20.507], [6.094, 3.813, 14.763], [8.888, 6.181, 19.496], [0.818, 3.054, 18.861], [0.486, 4.849, 23.195], [8.458, 8.581, 20.44], [1.852, 8.347, 24.666], [3.501, 9.99, 19.129], [8.451, 1.169, 20.736], [8.399, 10.094, 24.298], [7.102, 1.349, 24.677], [4.721, 1.317, 19.157], [4.007, 5.22, 17.226], [4.292, 4.84, 24.716], [0.485, 8.348, 23.191], [5.734, 8.346, 23.197], [5.869, 1.383, 21.011], [6.112, 10.166, 19.035], [5.89, 8.389, 21.057], [8.9, 3.401, 19.746], [3.244, 4.753, 20.632], [5.315, 1.24, 17.017], [7.366, 9.788, 15.243], [8.233, 0.663, 13.828], [6.737, 6.516, 15.527], [9.29, 8.599, 17.55], [7.853, 9.725, 11.772], [4.9, 5.066, 19.211], [2.447, 0.384, 12.416], [5.011, 8.736, 16.875], [3.335, 5.104, 13.822], [7.426, 2.584, 16.832], [9.072, 4.342, 16.968], [0.685, 4.815, 21.039], [8.83, 2.133, 15.228], [6.131, 3.017, 18.934], [1.814, 0.677, 16.153], [10.177, 3.828, 14.884]]}, "structure_after_r2SCAN": {"cell_angstrom": [10.5, 10.5, 30.0], "elements": "O Si Si O O Si Si O O Si O O O O O O Si Si O O O O O Si O O O O O Si O O Si Si Si O O O O O Si O Si O O Si O Si O O O O O O Si Si Si O Si O Si O O O O O Si Si Si O O O O O Hf O O O O O Hf O Hf O Hf O O O O Hf O O O O O Hf O Hf Hf O Hf O O Hf Hf O O O O Hf O O Hf O O Hf Hf O Hf Hf O Hf Hf O O O Hf O O O O Hf O Hf O O Hf Hf O O O O O O O Gd Cs Cs O Gd O O Cs Gd O O O O Cs Gd", "tags": "1000100101101101111100110000111110100111001011001001100111001011001001112222122121212212112222211222212112121122122112121111112121122112221111111111111111111111", "positions_angstrom": [[1.208, 2.083, 10.822], [0.858, 0.258, 6.664], [0.683, 7.931, 6.317], [0.767, 7.976, 7.947], [6.287, 2.043, 10.224], [5.648, 7.048, 6.571], [1.409, 3.101, 6.73], [3.373, 6.808, 10.532], [6.904, 7.275, 5.519], [3.807, 9.958, 12.765], [10.358, 0.149, 12.007], [8.52, 2.298, 8.192], [6.369, 1.498, 13.857], [5.179, 9.896, 11.853], [2.857, 6.079, 8.036], [3.139, 8.477, 12.551], [10.263, 6.447, 12.608], [6.372, 3.044, 13.349], [6.592, 7.636, 11.236], [1.877, 8.884, 10.273], [10.346, 3.455, 6.471], [1.143, 9.414, 5.783], [0.599, 2.057, 13.482], [9.23, 10.353, 10.822], [4.306, 6.373, 5.915], [8.108, 4.556, 6.97], [7.948, 8.412, 7.603], [8.141, 2.042, 5.719], [8.574, 1.153, 10.28], [7.81, 2.522, 9.636], [10.02, 4.777, 12.399], [9.197, 7.196, 11.621], [5.113, 3.192, 10.457], [8.178, 8.204, 5.983], [6.475, 9.263, 11.14], [1.36, 10.481, 8.187], [1.685, 6.778, 5.789], [3.685, 2.408, 10.117], [6.385, 9.559, 9.573], [1.211, 6.863, 12.009], [8.206, 0.493, 6.272], [6.148, 6.028, 7.719], [8.646, 4.14, 11.773], [6.993, 0.261, 7.367], [10.143, 6.506, 14.188], [2.358, 7.765, 11.327], [1.627, 2.932, 8.317], [8.802, 3.104, 6.796], [9.921, 9.409, 9.719], [5.395, 8.51, 7.3], [6.852, 3.969, 9.222], [8.967, 3.522, 10.372], [4.631, 4.686, 9.836], [9.749, 0.4, 6.787], [2.838, 5.842, 6.442], [2.161, 2.945, 9.844], [7.834, 6.639, 10.903], [7.51, 5.305, 11.775], [6.639, 9.308, 8.036], [1.596, 1.596, 6.096], [1.134, 1.25, 12.209], [2.412, 4.269, 6.157], [5.31, 3.418, 12.129], [4.261, 10.171, 14.277], [9.667, 7.594, 5.793], [8.064, 9.692, 5.278], [3.267, 5.521, 9.554], [0.899, 9.18, 9.038], [7.376, 5.182, 8.288], [8.112, 6.234, 9.357], [7.944, 3.004, 12.694], [2.101, 4.552, 10.172], [4.957, 7.111, 22.497], [4.627, 8.861, 24.308], [3.478, 10.611, 23.882], [7.436, 5.361, 24.261], [0.952, 11.006, 18.588], [9.88, 8.864, 24.305], [7.479, 10.614, 22.302], [1.03, 1.938, 20.697], [0.815, 1.861, 22.775], [3.69, 3.431, 18.351], [6.072, 5.36, 22.783], [1.507, 8.821, 20.531], [3.482, 3.611, 23.879], [2.184, 5.366, 24.258], [8.815, 1.604, 17.716], [7.484, 7.105, 22.3], [6.546, 7.333, 18.56], [7.588, 10.601, 20.262], [4.955, 3.611, 22.489], [4.953, 10.614, 22.497], [10.206, 7.115, 22.492], [2.182, 1.861, 24.248], [9.879, 5.366, 24.308], [10.174, 2.026, 19.001], [1.58, 6.215, 18.144], [8.735, 7.112, 23.885], [6.07, 1.863, 22.786], [9.877, 1.857, 24.303], [8.733, 3.612, 23.89], [1.918, 4.146, 15.495], [2.229, 3.615, 22.295], [2.401, 3.57, 20.18], [5.215, 8.95, 18.573], [7.485, 3.612, 22.304], [6.706, 5.376, 20.605], [10.205, 3.615, 22.5], [3.87, 7.597, 19.199], [5.846, 10.609, 15.471], [10.199, 10.611, 22.487], [7.438, 8.861, 24.254], [10.243, 5.262, 18.423], [2.229, 10.608, 22.295], [2.234, 7.111, 22.295], [7.526, 3.462, 20.27], [7.72, 7.38, 20.18], [4.624, 1.866, 24.308], [2.208, 10.72, 20.075], [3.481, 7.11, 23.883], [3.532, 1.9, 20.322], [2.649, 4.729, 17.167], [2.233, 6.93, 20.111], [6.386, 4.03, 14.606], [9.211, 6.703, 19.118], [1.115, 3.549, 18.468], [0.82, 5.365, 22.781], [8.758, 9.098, 20.0], [2.186, 8.863, 24.252], [3.784, 10.466, 18.802], [8.78, 1.699, 20.452], [8.733, 10.611, 23.884], [7.435, 1.866, 24.263], [4.999, 1.786, 18.834], [4.277, 5.646, 16.803], [4.626, 5.357, 24.302], [0.819, 8.865, 22.777], [6.067, 8.862, 22.783], [6.191, 1.884, 20.64], [6.371, 10.677, 18.701], [6.226, 8.906, 20.663], [9.211, 3.906, 19.413], [3.508, 5.265, 20.287], [5.526, 1.641, 16.717], [7.704, 10.086, 15.113], [8.667, 0.96, 13.723], [7.194, 6.92, 15.383], [9.808, 9.044, 17.203], [7.946, 9.752, 11.726], [5.165, 5.55, 18.839], [2.586, 0.504, 12.426], [5.321, 9.093, 16.635], [3.934, 5.635, 13.691], [7.527, 3.024, 16.568], [9.373, 4.785, 16.703], [0.965, 5.325, 20.614], [9.024, 2.49, 15.121], [6.387, 3.492, 18.602], [2.24, 1.086, 15.944], [10.391, 4.14, 14.735]]}, "run_times": ["melt and quench of 2 cells with the learned potential PET-MAD, 64 runs (160 atoms): 2,176 to 5,678 s each on 4 vCPUs (AMD EPYC, Intel Xeon).", "r²SCAN relaxation in VASP, 126 runs (160 atoms): 1,190 to 7,216 s each on 16 vCPUs (AMD EPYC, Intel Xeon).", "HSE06 single point in VASP, 4 runs (160 atoms): 1,273 to 1,780 s each on 16 vCPUs (AMD EPYC, Intel Xeon)."]}